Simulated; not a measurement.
{"formula": "C11H9F3N4O2", "space_group": "P-1", "property": "refractive index and optical absorption", "method": {"name": "r²SCAN+rVV10 by independent particles, moved to HSE06's gap, without excitons, local fields, phonons or spin–orbit coupling", "program": "dft", "known_error": "In our tests on three crystals of molecules or rare-gas atoms the refractive index was 6 to 9% too high, partly because their relaxed cells are denser than the measured ones."}, "notes": ["Local fields, which are strong in a molecule or a molecular ion, would lower the index most along its bonds, and can halve the birefringence, though they hardly changed a carbonate's.", "The onsets rest on HSE06's gap, which is too narrow in such crystals, and leave out excitons, which lower a real edge and so take back much of that error, or reverse it. In our two tests, that gap lay 0.3 and 0.4 eV above the measured edge of absorption.", "Coordinates of k are in the reciprocal axes of the conventional cell."], "caution": "The crystal's structure or ground state is in some doubt; see the notes after the results.", "structure": {"cell": {"a": 4.839, "b": 8.542, "c": 13.46, "alpha": 93.08, "beta": 96.93, "gamma": 92.16}, "sites": [["C", "2i", 0.0512, 0.2528, 0.1142], ["C", "2i", 0.0605, 0.1821, 0.686], ["C", "2i", 0.0584, 0.2261, 0.0102], ["C", "2i", 0.06, 0.1892, 0.788], ["C", "2i", 0.1227, 0.7152, 0.1635], ["C", "2i", 0.121, 0.7289, 0.375], ["C", "2i", 0.1178, 0.7412, 0.4856], ["C", "2i", 0.2648, 0.1672, 0.1585], ["C", "2i", 0.305, 0.6362, 0.3318], ["C", "2i", 0.3105, 0.6296, 0.2281], ["C", "2i", 0.3757, 0.1502, 0.2649], ["H", "2i", 0.0854, 0.6732, 0.8487], ["H", "2i", 0.203, 0.1066, 0.6524], ["H", "2i", 0.2013, 0.1213, 0.8342], ["H", "2i", 0.2639, 0.6365, 0.0369], ["H", "2i", 0.2749, 0.2291, 0.3141], ["H", "2i", 0.3409, 0.0306, 0.2872], ["H", "2i", 0.4502, 0.5675, 0.3764], ["H", "2i", 0.4009, 0.8205, 0.7225], ["H", "2i", 0.4579, 0.9771, 0.9153], ["O", "2i", 0.3251, 0.5337, 0.7474], ["O", "2i", 0.4627, 0.4756, 0.8994], ["N", "2i", 0.1186, 0.7061, 0.0626], ["N", "2i", 0.2588, 0.1299, 0.9909], ["N", "2i", 0.3802, 0.0963, 0.0827], ["N", "2i", 0.4822, 0.4658, 0.8081], ["F", "2i", 0.1449, 0.2641, 0.4895], ["F", "2i", 0.2373, 0.8796, 0.5274], ["F", "2i", 0.2541, 0.6269, 0.5325]], "relaxed_in": "r²SCAN+rVV10", "starting_structure": "a measured one from the Crystallography Open Database"}, "values": {"refractive_index_at_long_wavelengths": 1.85, "electronic_permittivity": 3.41, "refractive_index_at_589_nm": 2.05, "refractive_index_at_589_nm_by_polarisation": {"at 40° from b": 1.5, "at 34° from c": 2.03, "at 53° from a": 2.5}, "birefringence_at_long_wavelengths": 0.614, "birefringence_at_589_nm": 1.004, "abbe_number": null, "onset_of_direct_absorption_at_1_per_μm_eV": 2.51, "onset_above_band_gap_eV": 0.08, "onset_of_direct_absorption_at_10_per_μm_eV": 2.53, "direct_absorption_at_589_nm_per_μm": 0, "efficiency_of_an_ideal_solar_cell_0.5_μm_thick_by_direct_absorption_percent": 8.1}, "ground_state": {"method": "r²SCAN+rVV10", "program": "dft", "energy_above_hull_meV_per_atom": 373, "magnetic_order": "none"}, "notes_on_the_results": {"notes": ["Every transition is moved up by 0.72 eV, which makes the least direct gap 2.51 eV, as in HSE06. The band gap in HSE06 is 2.43 eV, and without phonons nothing is absorbed between the two.", "The transition across r²SCAN+rVV10's least direct gap, at the zone-boundary point k = (−0.5, 0.5, 0.5), is forbidden or nearly so: its Kane energy 2|p|²/m is under 0.01 eV. The first transition at that point whose mean Kane energy is 1 eV or more lies 1.83 eV higher. But absorption is strong just above that gap, so the transition across the least direct gap doesn't describe the edge.", "Some polarisation reaches 1 per μm at 2.51 eV, and each has done so by 3.31 eV. But they don't all reach it at once until 4.25 eV.", "Up to 10 eV, the mean ε₂, smoothed by 0.1 eV, has 8 peaks, of which the lowest in energy and the most prominent are 4.2 at 2.6 eV, 6.2 at 4.4 eV, 2.5 at 5.2 eV and 3.4 at 6.7 eV.", "The mean index rises by 1.0430 from 656 to 486 nm, for an Abbe number of 1.0, which doesn't count, since the crystal absorbs at or near those wavelengths.", "Sunlight (AM1.5G) offers 7.1 mA/cm² above the band gap of 2.43 eV, of which a film 500 nm thick on a mirror, with no reflection at its front, absorbs 4.2 by direct transitions. With only the radiative loss of a perfect absorber with that gap, a film's efficiency would be 8.1%.", "The remaining notes are on the crystal's structure and ground state.", "Its volume ends 5% smaller than in the measured structure from which it began. The calculation leaves out thermal and zero-point expansion.", "In our tests on crystals of molecules, so narrow a gap in r²SCAN+rVV10 was typically 25 to 40% narrower than HSE06's, which may itself be too narrow."]}, "run_times": {"this_property": ["HSE06 single point with band energies (58 atoms, 20 k-points, bands at 6 k-points): 37 s on 32 vCPUs (Intel Xeon).", "r²SCAN+rVV10 single point with independent-particle optics (58 atoms, 36 k-points, 18-point k-mesh for the optics, 242 bands, k·p interpolation between the k-points): 30 s on 16 vCPUs (AMD EPYC).", "r²SCAN+rVV10 single point with independent-particle optics (58 atoms, 36 k-points, 1 k-point for the optics, 75 empty bands): 46 s on 16 vCPUs (AMD EPYC).", "Together these used 40 vCPU-minutes."]}}